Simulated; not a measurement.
{"formula": "Rb2LiAuH4", "space_group": "Fddd", "property": "effective masses", "method": {"name": "r²SCAN without spin–orbit coupling or phonons, as the bare bands' conductivity masses, averaged over each edge's carriers at 300 K", "program": "The DFT code and BoltzTraP2 26.3.1", "known_error": "In our tests against HSE06 with spin–orbit coupling, r²SCAN's mean masses were 8% off for the electrons of 12 semiconductors and 13% off for the holes of nine, which were mostly too light."}, "notes": ["A carrier's mass is the harmonic mean over directions.", "The distance to the next band is the least at one k-point, among the states within 0.1 eV of the edge.", "Spin–orbit coupling on its heavy atoms can change the masses markedly.", "Coordinates of k are in the reciprocal axes of the conventional cell.", "The remaining notes are on the crystal's structure and ground state.", "The gap in r²SCAN is typically 20 to 30% too narrow, by our tests."], "values": {"electron_mass_mₑ": 0.43, "electron_masses_by_direction_mₑ": {"along a": 0.3, "along b": 0.53, "along c": 0.59}, "electron_density_of_states_mass_mₑ": 0.71, "effective_density_of_conduction_states_at_300_K_per_cm3": 1.5e+19, "conduction_bottom_at": "near k = (0.49, 0.01, 0)", "distance_to_the_next_conduction_band_eV": 0.93, "hole_mass_mₑ": 2.4, "hole_masses_by_direction_mₑ": {"along a": 1.2, "along c": 3.0, "along b": 9.3}, "hole_density_of_states_mass_mₑ": 4.1, "effective_density_of_valence_states_at_300_K_per_cm3": 2.1e+20, "valence_top_at": "near k = (0.49, 0.01, 0)", "distance_to_the_next_valence_band_eV": 0.08}, "structure": {"origin_choice": 2, "cell": {"a": 4.93, "b": 11.876, "c": 21.165}, "sites": [["Rb", "16g", 0.125, 0.125, 0.2966], ["Li", "8a", 0.125, 0.125, 0.125], ["Au", "8b", 0.125, 0.125, 0.625], ["H", "32h", 0.1034, 0.2889, 0.8312]], "relaxed_in": "r²SCAN", "starting_structure": "a calculated one from the Alexandria database"}, "ground_state": {"method": "r²SCAN", "program": "dft", "energy_above_hull_meV_per_atom": 45, "magnetic_order": "none"}, "run_times": {"this_property": ["r²SCAN single point with band energies, 6 runs (16 atoms, 48 k-points): from 8 s (bands at 197 k-points) to 21 s (bands at 320 k-points) on 16 vCPUs, summing to 84 s.", "r²SCAN single point with band energies (16 atoms, 48 k-points, bands at 2 k-points): 12 s on 4 vCPUs (Intel Xeon).", "BoltzTraP2, band interpolation and Boltzmann transport (16 atoms, 6 bands, 659 irreducible k-points): 21 s on 4 vCPUs (AMD EPYC).", "Together these used 25 vCPU-minutes."]}}